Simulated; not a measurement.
{"series": "Selective deposition: H₂ [hydrogen] on what MoCl₅ [molybdenum pentachloride] leaves on each surface", "what_changes": "the surface", "about": "These values are gathered from the members' own records, and the series may have further members that aren't given here. A pair of members is compared in the methods that have both. The methods disagree on it if two put it in opposite orders, each by more than any stated margin, and it's otherwise too close to tell if one is within that margin. Signs are counted likewise. A percentage is null where the mean size is within the margin. Agreement between methods doesn't show that they're right.", "quantities": [{"quantity": "the whole molecule's adsorption energy, in eV", "methods_and_checks": ["Plane-wave PAW DFT on slabs in the DFT code. Learned potentials proposed the structures, r²SCAN+rVV10 converged them, and any other method is a single point on those. Energies have no zero-point terms. The fastest of the searched reactions is taken for each member, by transition-state theory at 250 °C and 10 Pa, so its sort can change along the series. No rate can exceed the gas's collisions with a site. A star marks what is bound to the surface, and an amorphous face is one small patch, whose sites may not be typical. A product can fall back until its by-product leaves, or until a further step uses it up, which is assumed to take a second. An H atom that splits off an arriving molecule on a metal is assumed not to return. This method's transition states missed our check against measurements: r²SCAN+rVV10 put 18 of 19, mostly of small molecules on silicon and metals, lower against the gas than experiments do, and was off by 0.38 eV on average (76% of their mean size, or 3.7 decades in a rate at 250 °C), and rev-vdW-DF2 by 0.30 eV (59%). A second check judged r²SCAN+rVV10's mean errors by pass marks that we fixed beforehand. Its measurements are mostly of small molecules, and its desorptions mostly of weakly bound ones, near 200 K. The 55 free-energy barriers to desorption from metals were 22% off, mostly too high, which passes, but is no better than guessing one value for all (rev-vdW-DF2 was 30% off, mostly too low, and misses). Without Au and Ag r²SCAN+rVV10's error is 32%, which would miss. The 31 on bare oxides and graphite were 18% off, which passes (rev-vdW-DF2 was 29% off, and misses). The 20 prefactors of desorption were 1.5 decades off, mostly too high, which only just passes, but is no better than guessing one value for all. The 16 free-energy barriers to a first reaction on metals were 26% off, mostly too low, which misses (rev-vdW-DF2 was 26% off, mostly too low, and misses). The 14 free-energy barriers to a layer's decomposition on metals were 51% off, mostly too high, which misses, and is no better than guessing one value for all (rev-vdW-DF2 was 50% off, and misses). The worst was four times too high, in a perfect layer that left its fragments no free site, and 3 more layers gave no value. The 10 chances that a precursor reacts at a collision were 4.2 decades off, too high in 8, which misses, and is no better than guessing one value for all (rev-vdW-DF2 was 4.0 decades off, too high in 8, and misses). About half of those references are our estimates from the dose that saturates a face, whereas the calculation is for its best site. The 12 chances that H₂ or CH₄ reacts at a collision with a metal were 1.6 decades off, too high in 12, which passes (rev-vdW-DF2 was 1.0 decades off, too high in 10, and passes). The 43 full layers' densities were 27% off, which misses. On metals the outcome was right for 42 of 43 molecules that react on heating, and 18 of 27 that leave whole, which misses. Another 5 of its slowest cases hadn't ended. No rate was checked for a precursor of Mo, Ru or Hf, on a native oxide, or for any precursor on a layer. These are calculated steps on ideal slabs, and no forecast of whether or where a film grows, even where the methods agree. A rule that we built on such steps called 22 of 50 published cases of selective deposition rightly (44%), where always saying “no selectivity” gets 25."], "members": [{"member": "Cu₂O(100) with 5.6 bridging OH per nm² (a model of copper's native oxide)", "note": "The fragment is taken as given. By r²SCAN+rVV10 at 250 °C and 10 Pa it forms at 10^4.1 s⁻¹ for each site.", "r²SCAN+rVV10": -0.13, "rev-vdW-DF2": -0.03, "optB88-vdW": -0.06, "HSE06-D3(BJ)": -0.1}, {"member": "Si(100)-(2×1), with one H on each dimer atom", "note": "The fragment is taken as given. By r²SCAN+rVV10 at 250 °C and 10 Pa it forms at 10^-0.7 s⁻¹ for each site. Our H-terminated Si(100) is taken to keep all its H, but a dimer's loss of H₂ costs only 2.2 eV on average in r²SCAN+rVV10. So a hot face has some bare dimers, whose reactions are left out, and can outweigh those that are given.", "r²SCAN+rVV10": -0.03, "rev-vdW-DF2": -0.03, "optB88-vdW": -0.05, "HSE06-D3(BJ)": -0.04}, {"member": "TiN(111), with a full layer of O in the places of the next N, and H on one O in three", "note": "No bound state of the whole molecule was found. The fragment is taken as given. By r²SCAN+rVV10 at 250 °C and 10 Pa it forms at 10^4.1 s⁻¹ for each site. That first reaction has doubts of its own. Our oxidised TiN ends in a closed, ordered layer, in which each O is bonded to three Ti, with no terminal OH or open Ti. In r²SCAN+rVV10 at 250 °C, eight inhibitors reacted 3 to 26 decades more slowly on it than on our amorphous TiO₂, so a real, disordered oxide on TiN may be far more reactive."}, {"member": "a disordered RuO₂ layer on Ru(0001), with 3.8 OH per nm² (a model of ruthenium's native oxide)", "note": "The fragment is taken as given. By r²SCAN+rVV10 at 250 °C and 10 Pa it forms at 10^4.1 s⁻¹ for each site, and falls back at 10^7.6 s⁻¹. That first reaction has doubts of its own.", "r²SCAN+rVV10": -0.06, "rev-vdW-DF2": -0.05, "optB88-vdW": -0.07}, {"member": "amorphous HfO₂ with 6.7 OH per nm²", "note": "The fragment is taken as given. By r²SCAN+rVV10 at 250 °C and 10 Pa it forms at 10^4.1 s⁻¹ for each site, and falls back at 10^2.6 s⁻¹.", "r²SCAN+rVV10": -0.06, "rev-vdW-DF2": -0.03, "optB88-vdW": -0.04, "HSE06-D3(BJ)": -0.06, "ωB97M-V": -0.07}, {"member": "amorphous SiO₂ with 4.1 OH per nm²", "note": "No bound state of the whole molecule was found. The fragment is taken as given. By r²SCAN+rVV10 at 250 °C and 10 Pa it forms at 10^3.1 s⁻¹ for each site. That first reaction has doubts of its own."}, {"member": "amorphous Ta₂O₅ with 4.7 OH per nm²", "note": "The fragment is taken as given. By r²SCAN+rVV10 at 250 °C and 10 Pa it forms at 10^4.1 s⁻¹ for each site. That first reaction has doubts of its own.", "r²SCAN+rVV10": -0.1, "rev-vdW-DF2": -0.08, "optB88-vdW": -0.13, "HSE06-D3(BJ)": -0.14, "ωB97M-V": -0.11}, {"member": "amorphous TiO₂ with 4.1 OH per nm²", "note": "The fragment is taken as given. By r²SCAN+rVV10 at 250 °C and 10 Pa it forms at 10^4.1 s⁻¹ for each site.", "r²SCAN+rVV10": -0.12, "rev-vdW-DF2": -0.08, "optB88-vdW": -0.11, "HSE06-D3(BJ)": -0.12}, {"member": "amorphous WO₃ with 4.1 OH per nm² (a model of tungsten's native oxide)", "note": "D3's coefficients for W switch near these structures, by a step of about 0.13 eV for each such atom, so HSE06-D3(BJ)'s values are less sure. The fragment is taken as given. By r²SCAN+rVV10 at 250 °C and 10 Pa it forms at 10^0.6 s⁻¹ for each site. That first reaction has doubts of its own.", "r²SCAN+rVV10": -0.03, "rev-vdW-DF2": -0.03, "optB88-vdW": -0.04, "HSE06-D3(BJ)": -0.05}, {"member": "dried amorphous SiO₂, with strained, exposed Si and 1.4 free OH per nm²", "note": "D3's coefficients for Mo switch near these structures, by a step of about 0.08 eV for each such atom, so HSE06-D3(BJ)'s values are less sure. The fragment is taken as given. By r²SCAN+rVV10 at 250 °C and 10 Pa it forms at 10^4.1 s⁻¹ for each site.", "r²SCAN+rVV10": -0.03, "rev-vdW-DF2": -0.03, "optB88-vdW": -0.04, "HSE06-D3(BJ)": -0.04}, {"member": "hydroxylated monoclinic ZrO₂(-111), with 4.5 bridging OH per nm²", "note": "D3's coefficients for Mo switch near these structures, by a step of about 0.12 eV for each such atom, so HSE06-D3(BJ)'s values are less sure. The fragment is taken as given. By r²SCAN+rVV10 at 250 °C and 10 Pa it forms at 10^4.1 s⁻¹ for each site, and falls back at 10^3.7 s⁻¹. That first reaction has doubts of its own.", "r²SCAN+rVV10": -0.19, "rev-vdW-DF2": -0.14, "optB88-vdW": -0.17, "HSE06-D3(BJ)": -0.19, "ωB97M-V": -0.2}, {"member": "methylated amorphous SiO₂ (a model of SiOCH), with 2.8 Si–CH₃ and 1.4 OH per nm²", "note": "The fragment is taken as given. By r²SCAN+rVV10 at 250 °C and 10 Pa it forms at 10^0.8 s⁻¹ for each site.", "r²SCAN+rVV10": -0.03, "rev-vdW-DF2": -0.03, "optB88-vdW": -0.04, "HSE06-D3(BJ)": -0.05}, {"member": "wurtzite CoO(0001) with 5.7 bridging OH per nm² (a model of cobalt's native oxide)", "note": "The fragment is taken as given. By r²SCAN+rVV10 at 250 °C and 10 Pa it forms at 10^4.1 s⁻¹ for each site, and falls back at 10^12.0 s⁻¹. That first reaction has doubts of its own. On the cobalt oxide, rev-vdW-DF2 and optB88-vdW nearly close the slab's gap (to 0.1 and 0.2 eV, against 0.9 in r²SCAN+rVV10 and 2.6 in HSE06-D3(BJ)), so their values there deserve less trust. For two layers' loss by heat they put the products 0.4 to 1.1 eV (18 to 36%) below r²SCAN+rVV10's, where HSE06-D3(BJ) put them 0.3 eV above.", "r²SCAN+rVV10": -0.16, "rev-vdW-DF2": 0.03, "optB88-vdW": 0.0, "HSE06-D3(BJ)": 0.12}, {"member": "β-Si₃N₄(0001) with 6.0 OH and 6.0 NH per nm²", "note": "The fragment is taken as given. By r²SCAN+rVV10 at 250 °C and 10 Pa it forms at 10^1.8 s⁻¹ for each site. That first reaction has doubts of its own.", "r²SCAN+rVV10": -0.03, "rev-vdW-DF2": -0.03, "optB88-vdW": -0.04, "HSE06-D3(BJ)": -0.05}]}, {"quantity": "the energy of the fastest reaction's top, from the reactants, in eV", "methods_and_checks": ["Plane-wave PAW DFT on slabs in the DFT code. Learned potentials proposed the structures, r²SCAN+rVV10 converged them, and any other method is a single point on those. Energies have no zero-point terms. The fastest of the searched reactions is taken for each member, by transition-state theory at 250 °C and 10 Pa, so its sort can change along the series. No rate can exceed the gas's collisions with a site. A star marks what is bound to the surface, and an amorphous face is one small patch, whose sites may not be typical. A product can fall back until its by-product leaves, or until a further step uses it up, which is assumed to take a second. An H atom that splits off an arriving molecule on a metal is assumed not to return. This method's transition states missed our check against measurements: r²SCAN+rVV10 put 18 of 19, mostly of small molecules on silicon and metals, lower against the gas than experiments do, and was off by 0.38 eV on average (76% of their mean size, or 3.7 decades in a rate at 250 °C), and rev-vdW-DF2 by 0.30 eV (59%). A second check judged r²SCAN+rVV10's mean errors by pass marks that we fixed beforehand. Its measurements are mostly of small molecules, and its desorptions mostly of weakly bound ones, near 200 K. The 55 free-energy barriers to desorption from metals were 22% off, mostly too high, which passes, but is no better than guessing one value for all (rev-vdW-DF2 was 30% off, mostly too low, and misses). Without Au and Ag r²SCAN+rVV10's error is 32%, which would miss. The 31 on bare oxides and graphite were 18% off, which passes (rev-vdW-DF2 was 29% off, and misses). The 20 prefactors of desorption were 1.5 decades off, mostly too high, which only just passes, but is no better than guessing one value for all. The 16 free-energy barriers to a first reaction on metals were 26% off, mostly too low, which misses (rev-vdW-DF2 was 26% off, mostly too low, and misses). The 14 free-energy barriers to a layer's decomposition on metals were 51% off, mostly too high, which misses, and is no better than guessing one value for all (rev-vdW-DF2 was 50% off, and misses). The worst was four times too high, in a perfect layer that left its fragments no free site, and 3 more layers gave no value. The 10 chances that a precursor reacts at a collision were 4.2 decades off, too high in 8, which misses, and is no better than guessing one value for all (rev-vdW-DF2 was 4.0 decades off, too high in 8, and misses). About half of those references are our estimates from the dose that saturates a face, whereas the calculation is for its best site. The 12 chances that H₂ or CH₄ reacts at a collision with a metal were 1.6 decades off, too high in 12, which passes (rev-vdW-DF2 was 1.0 decades off, too high in 10, and passes). The 43 full layers' densities were 27% off, which misses. On metals the outcome was right for 42 of 43 molecules that react on heating, and 18 of 27 that leave whole, which misses. Another 5 of its slowest cases hadn't ended. No rate was checked for a precursor of Mo, Ru or Hf, on a native oxide, or for any precursor on a layer. These are calculated steps on ideal slabs, and no forecast of whether or where a film grows, even where the methods agree. A rule that we built on such steps called 22 of 50 published cases of selective deposition rightly (44%), where always saying “no selectivity” gets 25."], "members": [{"member": "Cu₂O(100) with 5.6 bridging OH per nm² (a model of copper's native oxide)", "note": "MoCl₄* + H₂ → MoHCl₃* + HCl. In r²SCAN+rVV10 its products lie 0.32 eV above that top, which can matter more to its rate. The fragment is taken as given. By r²SCAN+rVV10 at 250 °C and 10 Pa it forms at 10^4.1 s⁻¹ for each site.", "r²SCAN+rVV10": 1.08, "rev-vdW-DF2": 1.15, "optB88-vdW": 1.15, "HSE06-D3(BJ)": 1.09}, {"member": "Si(100)-(2×1), with one H on each dimer atom", "note": "MoCl₄* + H₂ → MoHCl₃* + HCl. The fragment is taken as given. By r²SCAN+rVV10 at 250 °C and 10 Pa it forms at 10^-0.7 s⁻¹ for each site. Our H-terminated Si(100) is taken to keep all its H, but a dimer's loss of H₂ costs only 2.2 eV on average in r²SCAN+rVV10. So a hot face has some bare dimers, whose reactions are left out, and can outweigh those that are given.", "r²SCAN+rVV10": 0.79, "rev-vdW-DF2": 0.85, "optB88-vdW": 0.9, "HSE06-D3(BJ)": 0.71}, {"member": "TiN(111), with a full layer of O in the places of the next N, and H on one O in three", "note": "MoCl₄* + H₂ → MoHCl₃* + HCl. Its saddle is DFT's version of a proposed path's top, and wasn't joined to the reactants and the product, so a higher one may lie on the way. In r²SCAN+rVV10 its products lie 0.29 eV above that top, which can matter more to its rate. The fragment is taken as given. By r²SCAN+rVV10 at 250 °C and 10 Pa it forms at 10^4.1 s⁻¹ for each site. That first reaction has doubts of its own. Our oxidised TiN ends in a closed, ordered layer, in which each O is bonded to three Ti, with no terminal OH or open Ti. In r²SCAN+rVV10 at 250 °C, eight inhibitors reacted 3 to 26 decades more slowly on it than on our amorphous TiO₂, so a real, disordered oxide on TiN may be far more reactive.", "r²SCAN+rVV10": 0.86, "rev-vdW-DF2": 0.96, "optB88-vdW": 0.96}, {"member": "a disordered RuO₂ layer on Ru(0001), with 3.8 OH per nm² (a model of ruthenium's native oxide)", "note": "MoCl₄* + H₂ → MoHCl₃* + HCl. Another proposed path, which might be lower, came to nothing in DFT. Its rate has the by-product leave before the product takes its settled form. If the two go together, the reaction may last more readily than its rate says, by up to 1.2 decades in r²SCAN+rVV10 at 250 °C. In r²SCAN+rVV10 its products lie 0.49 eV above that top, which can matter more to its rate. The fragment is taken as given. By r²SCAN+rVV10 at 250 °C and 10 Pa it forms at 10^4.1 s⁻¹ for each site, and falls back at 10^7.6 s⁻¹. That first reaction has doubts of its own.", "r²SCAN+rVV10": 1.04, "rev-vdW-DF2": 1.05, "optB88-vdW": 1.06}, {"member": "amorphous HfO₂ with 6.7 OH per nm²", "note": "MoCl₄* + H₂ → MoHCl₃* + HCl. In r²SCAN+rVV10 its products lie 0.34 eV above that top, which can matter more to its rate. The fragment is taken as given. By r²SCAN+rVV10 at 250 °C and 10 Pa it forms at 10^4.1 s⁻¹ for each site, and falls back at 10^2.6 s⁻¹.", "r²SCAN+rVV10": 1.06, "rev-vdW-DF2": 1.08, "optB88-vdW": 1.1, "HSE06-D3(BJ)": 1.12, "ωB97M-V": 1.27}, {"member": "amorphous Ta₂O₅ with 4.7 OH per nm²", "note": "MoOCl₄* + H₂ → MoHOCl₃* + HCl. In r²SCAN+rVV10 its products lie 0.20 eV above that top, which can matter more to its rate. The fragment is taken as given. By r²SCAN+rVV10 at 250 °C and 10 Pa it forms at 10^4.1 s⁻¹ for each site. That first reaction has doubts of its own.", "r²SCAN+rVV10": 1.05, "rev-vdW-DF2": 1.12, "optB88-vdW": 1.13, "HSE06-D3(BJ)": 1.1, "ωB97M-V": 1.18}, {"member": "amorphous TiO₂ with 4.1 OH per nm²", "note": "MoCl₄* + H₂ → MoHCl₃* + HCl. Its rate has the by-product leave before the product takes its settled form. If the two go together, the reaction may last more readily than its rate says, by up to 2.0 decades in r²SCAN+rVV10 at 250 °C. In r²SCAN+rVV10 its products lie 0.46 eV above that top, which can matter more to its rate. The fragment is taken as given. By r²SCAN+rVV10 at 250 °C and 10 Pa it forms at 10^4.1 s⁻¹ for each site.", "r²SCAN+rVV10": 1.1, "rev-vdW-DF2": 1.16, "optB88-vdW": 1.15, "HSE06-D3(BJ)": 0.95}, {"member": "amorphous WO₃ with 4.1 OH per nm² (a model of tungsten's native oxide)", "note": "MoCl₄* + H₂ → MoHCl₃* + HCl. D3's coefficients for W switch near these structures, by a step of about 0.13 eV for each such atom, so HSE06-D3(BJ)'s values are less sure. The fragment is taken as given. By r²SCAN+rVV10 at 250 °C and 10 Pa it forms at 10^0.6 s⁻¹ for each site. That first reaction has doubts of its own.", "r²SCAN+rVV10": 0.93, "rev-vdW-DF2": 0.98, "optB88-vdW": 1.02, "HSE06-D3(BJ)": 0.91}, {"member": "dried amorphous SiO₂, with strained, exposed Si and 1.4 free OH per nm²", "note": "MoCl₄* + H₂ → MoHCl₃* + HCl. D3's coefficients for Mo switch near these structures, by a step of about 0.08 eV for each such atom, so HSE06-D3(BJ)'s values are less sure. The fragment is taken as given. By r²SCAN+rVV10 at 250 °C and 10 Pa it forms at 10^4.1 s⁻¹ for each site.", "r²SCAN+rVV10": 0.91, "rev-vdW-DF2": 0.96, "optB88-vdW": 1.01, "HSE06-D3(BJ)": 0.95}, {"member": "hydroxylated monoclinic ZrO₂(-111), with 4.5 bridging OH per nm²", "note": "MoOCl₄* + H₂ → MoHOCl₃* + HCl. Its top is the highest structure on the lowest way through all that DFT's search calculated, and may be no true saddle. Its top has no imaginary vibration among the atoms that were moved, so it's very flat, or needs more of the face to move. Where a top has no imaginary vibration, its softest one is taken as the reaction's. D3's coefficients for Mo switch near these structures, by a step of about 0.12 eV for each such atom, so HSE06-D3(BJ)'s values are less sure. The fragment is taken as given. By r²SCAN+rVV10 at 250 °C and 10 Pa it forms at 10^4.1 s⁻¹ for each site, and falls back at 10^3.7 s⁻¹. That first reaction has doubts of its own.", "r²SCAN+rVV10": 1.12, "rev-vdW-DF2": 1.08, "optB88-vdW": 1.12, "HSE06-D3(BJ)": 1.05, "ωB97M-V": 1.33}, {"member": "methylated amorphous SiO₂ (a model of SiOCH), with 2.8 Si–CH₃ and 1.4 OH per nm²", "note": "MoCl₄* + H₂ → MoHCl₃* + HCl. Its top is no saddle, but a structure on the way that stands in for one, so it's rough. The fragment is taken as given. By r²SCAN+rVV10 at 250 °C and 10 Pa it forms at 10^0.8 s⁻¹ for each site.", "r²SCAN+rVV10": 0.74, "rev-vdW-DF2": 0.78, "optB88-vdW": 0.79, "HSE06-D3(BJ)": 0.56}, {"member": "wurtzite CoO(0001) with 5.7 bridging OH per nm² (a model of cobalt's native oxide)", "note": "MoCl₄* + H₂ → MoHCl₃* + HCl. Another proposed path, which might be lower, came to nothing in DFT. The total spin changes on its way, and that crossing wasn't calculated. Bonds other than its own changed too, and the energies include that. In r²SCAN+rVV10 its products lie 0.38 eV above that top, which can matter more to its rate. The fragment is taken as given. By r²SCAN+rVV10 at 250 °C and 10 Pa it forms at 10^4.1 s⁻¹ for each site, and falls back at 10^12.0 s⁻¹. That first reaction has doubts of its own. On the cobalt oxide, rev-vdW-DF2 and optB88-vdW nearly close the slab's gap (to 0.1 and 0.2 eV, against 0.9 in r²SCAN+rVV10 and 2.6 in HSE06-D3(BJ)), so their values there deserve less trust. For two layers' loss by heat they put the products 0.4 to 1.1 eV (18 to 36%) below r²SCAN+rVV10's, where HSE06-D3(BJ) put them 0.3 eV above.", "r²SCAN+rVV10": 0.92, "rev-vdW-DF2": 0.9, "optB88-vdW": 0.87, "HSE06-D3(BJ)": 0.54}, {"member": "β-Si₃N₄(0001) with 6.0 OH and 6.0 NH per nm²", "note": "MoCl₄* + H₂ → MoHCl₃* + HCl. The fragment is taken as given. By r²SCAN+rVV10 at 250 °C and 10 Pa it forms at 10^1.8 s⁻¹ for each site. That first reaction has doubts of its own.", "r²SCAN+rVV10": 0.95, "rev-vdW-DF2": 1.0, "optB88-vdW": 1.05, "HSE06-D3(BJ)": 0.91}]}, {"quantity": "the fastest reaction's barrier from the bound molecule, in eV", "methods_and_checks": ["Plane-wave PAW DFT on slabs in the DFT code. Learned potentials proposed the structures, r²SCAN+rVV10 converged them, and any other method is a single point on those. Energies have no zero-point terms. The fastest of the searched reactions is taken for each member, by transition-state theory at 250 °C and 10 Pa, so its sort can change along the series. No rate can exceed the gas's collisions with a site. A star marks what is bound to the surface, and an amorphous face is one small patch, whose sites may not be typical. A product can fall back until its by-product leaves, or until a further step uses it up, which is assumed to take a second. An H atom that splits off an arriving molecule on a metal is assumed not to return. This method's transition states missed our check against measurements: r²SCAN+rVV10 put 18 of 19, mostly of small molecules on silicon and metals, lower against the gas than experiments do, and was off by 0.38 eV on average (76% of their mean size, or 3.7 decades in a rate at 250 °C), and rev-vdW-DF2 by 0.30 eV (59%). A second check judged r²SCAN+rVV10's mean errors by pass marks that we fixed beforehand. Its measurements are mostly of small molecules, and its desorptions mostly of weakly bound ones, near 200 K. The 55 free-energy barriers to desorption from metals were 22% off, mostly too high, which passes, but is no better than guessing one value for all (rev-vdW-DF2 was 30% off, mostly too low, and misses). Without Au and Ag r²SCAN+rVV10's error is 32%, which would miss. The 31 on bare oxides and graphite were 18% off, which passes (rev-vdW-DF2 was 29% off, and misses). The 20 prefactors of desorption were 1.5 decades off, mostly too high, which only just passes, but is no better than guessing one value for all. The 16 free-energy barriers to a first reaction on metals were 26% off, mostly too low, which misses (rev-vdW-DF2 was 26% off, mostly too low, and misses). The 14 free-energy barriers to a layer's decomposition on metals were 51% off, mostly too high, which misses, and is no better than guessing one value for all (rev-vdW-DF2 was 50% off, and misses). The worst was four times too high, in a perfect layer that left its fragments no free site, and 3 more layers gave no value. The 10 chances that a precursor reacts at a collision were 4.2 decades off, too high in 8, which misses, and is no better than guessing one value for all (rev-vdW-DF2 was 4.0 decades off, too high in 8, and misses). About half of those references are our estimates from the dose that saturates a face, whereas the calculation is for its best site. The 12 chances that H₂ or CH₄ reacts at a collision with a metal were 1.6 decades off, too high in 12, which passes (rev-vdW-DF2 was 1.0 decades off, too high in 10, and passes). The 43 full layers' densities were 27% off, which misses. On metals the outcome was right for 42 of 43 molecules that react on heating, and 18 of 27 that leave whole, which misses. Another 5 of its slowest cases hadn't ended. No rate was checked for a precursor of Mo, Ru or Hf, on a native oxide, or for any precursor on a layer. These are calculated steps on ideal slabs, and no forecast of whether or where a film grows, even where the methods agree. A rule that we built on such steps called 22 of 50 published cases of selective deposition rightly (44%), where always saying “no selectivity” gets 25."], "members": [{"member": "Cu₂O(100) with 5.6 bridging OH per nm² (a model of copper's native oxide)", "note": "MoCl₄* + H₂ → MoHCl₃* + HCl. In r²SCAN+rVV10 its products lie 0.32 eV above that top, which can matter more to its rate. The fragment is taken as given. By r²SCAN+rVV10 at 250 °C and 10 Pa it forms at 10^4.1 s⁻¹ for each site.", "r²SCAN+rVV10": 1.21, "rev-vdW-DF2": 1.18, "optB88-vdW": 1.21, "HSE06-D3(BJ)": 1.19}, {"member": "Si(100)-(2×1), with one H on each dimer atom", "note": "MoCl₄* + H₂ → MoHCl₃* + HCl. The fragment is taken as given. By r²SCAN+rVV10 at 250 °C and 10 Pa it forms at 10^-0.7 s⁻¹ for each site. Our H-terminated Si(100) is taken to keep all its H, but a dimer's loss of H₂ costs only 2.2 eV on average in r²SCAN+rVV10. So a hot face has some bare dimers, whose reactions are left out, and can outweigh those that are given.", "r²SCAN+rVV10": 0.82, "rev-vdW-DF2": 0.89, "optB88-vdW": 0.95, "HSE06-D3(BJ)": 0.75}, {"member": "a disordered RuO₂ layer on Ru(0001), with 3.8 OH per nm² (a model of ruthenium's native oxide)", "note": "MoCl₄* + H₂ → MoHCl₃* + HCl. Another proposed path, which might be lower, came to nothing in DFT. Its rate has the by-product leave before the product takes its settled form. If the two go together, the reaction may last more readily than its rate says, by up to 1.2 decades in r²SCAN+rVV10 at 250 °C. In r²SCAN+rVV10 its products lie 0.49 eV above that top, which can matter more to its rate. The fragment is taken as given. By r²SCAN+rVV10 at 250 °C and 10 Pa it forms at 10^4.1 s⁻¹ for each site, and falls back at 10^7.6 s⁻¹. That first reaction has doubts of its own.", "r²SCAN+rVV10": 1.1, "rev-vdW-DF2": 1.1, "optB88-vdW": 1.13}, {"member": "amorphous HfO₂ with 6.7 OH per nm²", "note": "MoCl₄* + H₂ → MoHCl₃* + HCl. In r²SCAN+rVV10 its products lie 0.34 eV above that top, which can matter more to its rate. The fragment is taken as given. By r²SCAN+rVV10 at 250 °C and 10 Pa it forms at 10^4.1 s⁻¹ for each site, and falls back at 10^2.6 s⁻¹.", "r²SCAN+rVV10": 1.12, "rev-vdW-DF2": 1.11, "optB88-vdW": 1.15, "HSE06-D3(BJ)": 1.18, "ωB97M-V": 1.33}, {"member": "amorphous Ta₂O₅ with 4.7 OH per nm²", "note": "MoOCl₄* + H₂ → MoHOCl₃* + HCl. In r²SCAN+rVV10 its products lie 0.20 eV above that top, which can matter more to its rate. The fragment is taken as given. By r²SCAN+rVV10 at 250 °C and 10 Pa it forms at 10^4.1 s⁻¹ for each site. That first reaction has doubts of its own.", "r²SCAN+rVV10": 1.15, "rev-vdW-DF2": 1.2, "optB88-vdW": 1.26, "HSE06-D3(BJ)": 1.24, "ωB97M-V": 1.3}, {"member": "amorphous TiO₂ with 4.1 OH per nm²", "note": "MoCl₄* + H₂ → MoHCl₃* + HCl. Its rate has the by-product leave before the product takes its settled form. If the two go together, the reaction may last more readily than its rate says, by up to 2.0 decades in r²SCAN+rVV10 at 250 °C. In r²SCAN+rVV10 its products lie 0.46 eV above that top, which can matter more to its rate. The fragment is taken as given. By r²SCAN+rVV10 at 250 °C and 10 Pa it forms at 10^4.1 s⁻¹ for each site.", "r²SCAN+rVV10": 1.22, "rev-vdW-DF2": 1.24, "optB88-vdW": 1.27, "HSE06-D3(BJ)": 1.07}, {"member": "amorphous WO₃ with 4.1 OH per nm² (a model of tungsten's native oxide)", "note": "MoCl₄* + H₂ → MoHCl₃* + HCl. D3's coefficients for W switch near these structures, by a step of about 0.13 eV for each such atom, so HSE06-D3(BJ)'s values are less sure. The fragment is taken as given. By r²SCAN+rVV10 at 250 °C and 10 Pa it forms at 10^0.6 s⁻¹ for each site. That first reaction has doubts of its own.", "r²SCAN+rVV10": 0.96, "rev-vdW-DF2": 1.01, "optB88-vdW": 1.05, "HSE06-D3(BJ)": 0.96}, {"member": "dried amorphous SiO₂, with strained, exposed Si and 1.4 free OH per nm²", "note": "MoCl₄* + H₂ → MoHCl₃* + HCl. D3's coefficients for Mo switch near these structures, by a step of about 0.08 eV for each such atom, so HSE06-D3(BJ)'s values are less sure. The fragment is taken as given. By r²SCAN+rVV10 at 250 °C and 10 Pa it forms at 10^4.1 s⁻¹ for each site.", "r²SCAN+rVV10": 0.93, "rev-vdW-DF2": 0.99, "optB88-vdW": 1.04, "HSE06-D3(BJ)": 1.0}, {"member": "hydroxylated monoclinic ZrO₂(-111), with 4.5 bridging OH per nm²", "note": "MoOCl₄* + H₂ → MoHOCl₃* + HCl. Its top is the highest structure on the lowest way through all that DFT's search calculated, and may be no true saddle. Its top has no imaginary vibration among the atoms that were moved, so it's very flat, or needs more of the face to move. Where a top has no imaginary vibration, its softest one is taken as the reaction's. D3's coefficients for Mo switch near these structures, by a step of about 0.12 eV for each such atom, so HSE06-D3(BJ)'s values are less sure. The fragment is taken as given. By r²SCAN+rVV10 at 250 °C and 10 Pa it forms at 10^4.1 s⁻¹ for each site, and falls back at 10^3.7 s⁻¹. That first reaction has doubts of its own.", "r²SCAN+rVV10": 1.3, "rev-vdW-DF2": 1.22, "optB88-vdW": 1.29, "HSE06-D3(BJ)": 1.24, "ωB97M-V": 1.54}, {"member": "methylated amorphous SiO₂ (a model of SiOCH), with 2.8 Si–CH₃ and 1.4 OH per nm²", "note": "MoCl₄* + H₂ → MoHCl₃* + HCl. Its top is no saddle, but a structure on the way that stands in for one, so it's rough. The fragment is taken as given. By r²SCAN+rVV10 at 250 °C and 10 Pa it forms at 10^0.8 s⁻¹ for each site.", "r²SCAN+rVV10": 0.77, "rev-vdW-DF2": 0.81, "optB88-vdW": 0.84, "HSE06-D3(BJ)": 0.61}, {"member": "wurtzite CoO(0001) with 5.7 bridging OH per nm² (a model of cobalt's native oxide)", "note": "MoCl₄* + H₂ → MoHCl₃* + HCl. Another proposed path, which might be lower, came to nothing in DFT. The total spin changes on its way, and that crossing wasn't calculated. Bonds other than its own changed too, and the energies include that. In r²SCAN+rVV10 its products lie 0.38 eV above that top, which can matter more to its rate. The fragment is taken as given. By r²SCAN+rVV10 at 250 °C and 10 Pa it forms at 10^4.1 s⁻¹ for each site, and falls back at 10^12.0 s⁻¹. That first reaction has doubts of its own. On the cobalt oxide, rev-vdW-DF2 and optB88-vdW nearly close the slab's gap (to 0.1 and 0.2 eV, against 0.9 in r²SCAN+rVV10 and 2.6 in HSE06-D3(BJ)), so their values there deserve less trust. For two layers' loss by heat they put the products 0.4 to 1.1 eV (18 to 36%) below r²SCAN+rVV10's, where HSE06-D3(BJ) put them 0.3 eV above.", "r²SCAN+rVV10": 1.08, "rev-vdW-DF2": 0.86, "optB88-vdW": 0.87, "HSE06-D3(BJ)": 0.42}, {"member": "β-Si₃N₄(0001) with 6.0 OH and 6.0 NH per nm²", "note": "MoCl₄* + H₂ → MoHCl₃* + HCl. The fragment is taken as given. By r²SCAN+rVV10 at 250 °C and 10 Pa it forms at 10^1.8 s⁻¹ for each site. That first reaction has doubts of its own.", "r²SCAN+rVV10": 0.97, "rev-vdW-DF2": 1.03, "optB88-vdW": 1.09, "HSE06-D3(BJ)": 0.96}]}, {"quantity": "the fastest reaction's effective free-energy barrier G at 250 °C and 10 Pa, in eV, such that its rate for a site is (kT/h) exp(−G/kT)", "methods_and_checks": ["Plane-wave PAW DFT on slabs in the DFT code. Learned potentials proposed the structures, r²SCAN+rVV10 converged them, and any other method is a single point on those. Energies have no zero-point terms. The fastest of the searched reactions is taken for each member, by transition-state theory at 250 °C and 10 Pa, so its sort can change along the series. No rate can exceed the gas's collisions with a site. A star marks what is bound to the surface, and an amorphous face is one small patch, whose sites may not be typical. A product can fall back until its by-product leaves, or until a further step uses it up, which is assumed to take a second. An H atom that splits off an arriving molecule on a metal is assumed not to return. This method's transition states missed our check against measurements: r²SCAN+rVV10 put 18 of 19, mostly of small molecules on silicon and metals, lower against the gas than experiments do, and was off by 0.38 eV on average (76% of their mean size, or 3.7 decades in a rate at 250 °C), and rev-vdW-DF2 by 0.30 eV (59%). A second check judged r²SCAN+rVV10's mean errors by pass marks that we fixed beforehand. Its measurements are mostly of small molecules, and its desorptions mostly of weakly bound ones, near 200 K. The 55 free-energy barriers to desorption from metals were 22% off, mostly too high, which passes, but is no better than guessing one value for all (rev-vdW-DF2 was 30% off, mostly too low, and misses). Without Au and Ag r²SCAN+rVV10's error is 32%, which would miss. The 31 on bare oxides and graphite were 18% off, which passes (rev-vdW-DF2 was 29% off, and misses). The 20 prefactors of desorption were 1.5 decades off, mostly too high, which only just passes, but is no better than guessing one value for all. The 16 free-energy barriers to a first reaction on metals were 26% off, mostly too low, which misses (rev-vdW-DF2 was 26% off, mostly too low, and misses). The 14 free-energy barriers to a layer's decomposition on metals were 51% off, mostly too high, which misses, and is no better than guessing one value for all (rev-vdW-DF2 was 50% off, and misses). The worst was four times too high, in a perfect layer that left its fragments no free site, and 3 more layers gave no value. The 10 chances that a precursor reacts at a collision were 4.2 decades off, too high in 8, which misses, and is no better than guessing one value for all (rev-vdW-DF2 was 4.0 decades off, too high in 8, and misses). About half of those references are our estimates from the dose that saturates a face, whereas the calculation is for its best site. The 12 chances that H₂ or CH₄ reacts at a collision with a metal were 1.6 decades off, too high in 12, which passes (rev-vdW-DF2 was 1.0 decades off, too high in 10, and passes). The 43 full layers' densities were 27% off, which misses. On metals the outcome was right for 42 of 43 molecules that react on heating, and 18 of 27 that leave whole, which misses. Another 5 of its slowest cases hadn't ended. No rate was checked for a precursor of Mo, Ru or Hf, on a native oxide, or for any precursor on a layer. These are calculated steps on ideal slabs, and no forecast of whether or where a film grows, even where the methods agree. A rule that we built on such steps called 22 of 50 published cases of selective deposition rightly (44%), where always saying “no selectivity” gets 25."], "members": [{"member": "Cu₂O(100) with 5.6 bridging OH per nm² (a model of copper's native oxide)", "note": "MoCl₄* + H₂ → MoHCl₃* + HCl. In r²SCAN+rVV10 its products lie 0.32 eV above that top, which can matter more to its rate. In r²SCAN+rVV10 that rate is 10^-8.3 s⁻¹. The fragment is taken as given. By r²SCAN+rVV10 at 250 °C and 10 Pa it forms at 10^4.1 s⁻¹ for each site.", "rev-vdW-DF2": 2.25, "optB88-vdW": 2.26, "HSE06-D3(BJ)": 2.2}, {"member": "Si(100)-(2×1), with one H on each dimer atom", "note": "MoCl₄* + H₂ → MoHCl₃* + HCl. In r²SCAN+rVV10 that rate is 10^-5.2 s⁻¹. The fragment is taken as given. By r²SCAN+rVV10 at 250 °C and 10 Pa it forms at 10^-0.7 s⁻¹ for each site. Our H-terminated Si(100) is taken to keep all its H, but a dimer's loss of H₂ costs only 2.2 eV on average in r²SCAN+rVV10. So a hot face has some bare dimers, whose reactions are left out, and can outweigh those that are given.", "r²SCAN+rVV10": 1.89, "rev-vdW-DF2": 1.96, "optB88-vdW": 2.01, "HSE06-D3(BJ)": 1.81}, {"member": "TiN(111), with a full layer of O in the places of the next N, and H on one O in three", "note": "MoCl₄* + H₂ → MoHCl₃* + HCl. Its saddle is DFT's version of a proposed path's top, and wasn't joined to the reactants and the product, so a higher one may lie on the way. In r²SCAN+rVV10 its products lie 0.29 eV above that top, which can matter more to its rate. In r²SCAN+rVV10 that rate is 10^-5.9 s⁻¹. The fragment is taken as given. By r²SCAN+rVV10 at 250 °C and 10 Pa it forms at 10^4.1 s⁻¹ for each site. That first reaction has doubts of its own. Our oxidised TiN ends in a closed, ordered layer, in which each O is bonded to three Ti, with no terminal OH or open Ti. In r²SCAN+rVV10 at 250 °C, eight inhibitors reacted 3 to 26 decades more slowly on it than on our amorphous TiO₂, so a real, disordered oxide on TiN may be far more reactive.", "r²SCAN+rVV10": 1.97, "rev-vdW-DF2": 2.05, "optB88-vdW": 2.05}, {"member": "a disordered RuO₂ layer on Ru(0001), with 3.8 OH per nm² (a model of ruthenium's native oxide)", "note": "MoCl₄* + H₂ → MoHCl₃* + HCl. Another proposed path, which might be lower, came to nothing in DFT. Its rate has the by-product leave before the product takes its settled form. If the two go together, the reaction may last more readily than its rate says, by up to 1.2 decades in r²SCAN+rVV10 at 250 °C. In r²SCAN+rVV10 its products lie 0.49 eV above that top, which can matter more to its rate. In r²SCAN+rVV10 that rate is 10^-8.9 s⁻¹. The fragment is taken as given. By r²SCAN+rVV10 at 250 °C and 10 Pa it forms at 10^4.1 s⁻¹ for each site, and falls back at 10^7.6 s⁻¹. That first reaction has doubts of its own.", "r²SCAN+rVV10": 2.27, "rev-vdW-DF2": 2.27, "optB88-vdW": 2.34}, {"member": "amorphous HfO₂ with 6.7 OH per nm²", "note": "MoCl₄* + H₂ → MoHCl₃* + HCl. In r²SCAN+rVV10 its products lie 0.34 eV above that top, which can matter more to its rate. In r²SCAN+rVV10 that rate is 10^-8.3 s⁻¹. The fragment is taken as given. By r²SCAN+rVV10 at 250 °C and 10 Pa it forms at 10^4.1 s⁻¹ for each site, and falls back at 10^2.6 s⁻¹.", "r²SCAN+rVV10": 2.21, "rev-vdW-DF2": 2.19, "optB88-vdW": 2.24, "HSE06-D3(BJ)": 2.23, "ωB97M-V": 2.38}, {"member": "amorphous Ta₂O₅ with 4.7 OH per nm²", "note": "MoOCl₄* + H₂ → MoHOCl₃* + HCl. In r²SCAN+rVV10 its products lie 0.20 eV above that top, which can matter more to its rate. In r²SCAN+rVV10 that rate is 10^-7.9 s⁻¹. The fragment is taken as given. By r²SCAN+rVV10 at 250 °C and 10 Pa it forms at 10^4.1 s⁻¹ for each site. That first reaction has doubts of its own.", "r²SCAN+rVV10": 2.18, "rev-vdW-DF2": 2.24, "optB88-vdW": 2.26, "HSE06-D3(BJ)": 2.23, "ωB97M-V": 2.31}, {"member": "amorphous TiO₂ with 4.1 OH per nm²", "note": "MoCl₄* + H₂ → MoHCl₃* + HCl. Its rate has the by-product leave before the product takes its settled form. If the two go together, the reaction may last more readily than its rate says, by up to 2.0 decades in r²SCAN+rVV10 at 250 °C. In r²SCAN+rVV10 its products lie 0.46 eV above that top, which can matter more to its rate. In r²SCAN+rVV10 that rate is 10^-9.4 s⁻¹. The fragment is taken as given. By r²SCAN+rVV10 at 250 °C and 10 Pa it forms at 10^4.1 s⁻¹ for each site.", "r²SCAN+rVV10": 2.33, "rev-vdW-DF2": 2.31, "optB88-vdW": 2.4, "HSE06-D3(BJ)": 2.16}, {"member": "amorphous WO₃ with 4.1 OH per nm² (a model of tungsten's native oxide)", "note": "MoCl₄* + H₂ → MoHCl₃* + HCl. In r²SCAN+rVV10 that rate is 10^-6.4 s⁻¹. D3's coefficients for W switch near these structures, by a step of about 0.13 eV for each such atom, so HSE06-D3(BJ)'s values are less sure. The fragment is taken as given. By r²SCAN+rVV10 at 250 °C and 10 Pa it forms at 10^0.6 s⁻¹ for each site. That first reaction has doubts of its own.", "r²SCAN+rVV10": 2.02, "rev-vdW-DF2": 2.06, "optB88-vdW": 2.1, "HSE06-D3(BJ)": 1.99}, {"member": "dried amorphous SiO₂, with strained, exposed Si and 1.4 free OH per nm²", "note": "MoCl₄* + H₂ → MoHCl₃* + HCl. In r²SCAN+rVV10 that rate is 10^-6.7 s⁻¹. D3's coefficients for Mo switch near these structures, by a step of about 0.08 eV for each such atom, so HSE06-D3(BJ)'s values are less sure. The fragment is taken as given. By r²SCAN+rVV10 at 250 °C and 10 Pa it forms at 10^4.1 s⁻¹ for each site.", "r²SCAN+rVV10": 2.05, "rev-vdW-DF2": 2.11, "optB88-vdW": 2.15, "HSE06-D3(BJ)": 2.1}, {"member": "hydroxylated monoclinic ZrO₂(-111), with 4.5 bridging OH per nm²", "note": "MoOCl₄* + H₂ → MoHOCl₃* + HCl. Its top is the highest structure on the lowest way through all that DFT's search calculated, and may be no true saddle. Its top has no imaginary vibration among the atoms that were moved, so it's very flat, or needs more of the face to move. Where a top has no imaginary vibration, its softest one is taken as the reaction's. In r²SCAN+rVV10 that rate is 10^-8.3 s⁻¹. D3's coefficients for Mo switch near these structures, by a step of about 0.12 eV for each such atom, so HSE06-D3(BJ)'s values are less sure. The fragment is taken as given. By r²SCAN+rVV10 at 250 °C and 10 Pa it forms at 10^4.1 s⁻¹ for each site, and falls back at 10^3.7 s⁻¹. That first reaction has doubts of its own.", "rev-vdW-DF2": 2.18, "HSE06-D3(BJ)": 2.15, "ωB97M-V": 2.43}, {"member": "methylated amorphous SiO₂ (a model of SiOCH), with 2.8 Si–CH₃ and 1.4 OH per nm²", "note": "MoCl₄* + H₂ → MoHCl₃* + HCl. Its top is no saddle, but a structure on the way that stands in for one, so it's rough. In r²SCAN+rVV10 that rate is 10^-5.0 s⁻¹. The fragment is taken as given. By r²SCAN+rVV10 at 250 °C and 10 Pa it forms at 10^0.8 s⁻¹ for each site.", "r²SCAN+rVV10": 1.87, "rev-vdW-DF2": 1.91, "optB88-vdW": 1.93, "HSE06-D3(BJ)": 1.69}, {"member": "wurtzite CoO(0001) with 5.7 bridging OH per nm² (a model of cobalt's native oxide)", "note": "MoCl₄* + H₂ → MoHCl₃* + HCl. Another proposed path, which might be lower, came to nothing in DFT. The total spin changes on its way, and that crossing wasn't calculated. Bonds other than its own changed too, and the energies include that. In r²SCAN+rVV10 its products lie 0.38 eV above that top, which can matter more to its rate. In r²SCAN+rVV10 that rate is 10^-7.1 s⁻¹. The fragment is taken as given. By r²SCAN+rVV10 at 250 °C and 10 Pa it forms at 10^4.1 s⁻¹ for each site, and falls back at 10^12.0 s⁻¹. That first reaction has doubts of its own. On the cobalt oxide, rev-vdW-DF2 and optB88-vdW nearly close the slab's gap (to 0.1 and 0.2 eV, against 0.9 in r²SCAN+rVV10 and 2.6 in HSE06-D3(BJ)), so their values there deserve less trust. For two layers' loss by heat they put the products 0.4 to 1.1 eV (18 to 36%) below r²SCAN+rVV10's, where HSE06-D3(BJ) put them 0.3 eV above.", "r²SCAN+rVV10": 2.09, "rev-vdW-DF2": 2.12, "optB88-vdW": 2.19, "HSE06-D3(BJ)": 1.62}, {"member": "β-Si₃N₄(0001) with 6.0 OH and 6.0 NH per nm²", "note": "MoCl₄* + H₂ → MoHCl₃* + HCl. In r²SCAN+rVV10 that rate is 10^-7.4 s⁻¹. The fragment is taken as given. By r²SCAN+rVV10 at 250 °C and 10 Pa it forms at 10^1.8 s⁻¹ for each site. That first reaction has doubts of its own.", "r²SCAN+rVV10": 2.12, "rev-vdW-DF2": 2.18, "HSE06-D3(BJ)": 2.08}]}]}